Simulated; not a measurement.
{"formula": "Mn2SnO4", "space_group": "Pbam", "property": "magnetic ground state among collinear orders", "method": {"name": "r²SCAN+U (U = 1.7 eV on Mn)", "program": "dft", "known_error": "On oxides and halides with a U in our tests, it told rightly whether a magnet has a net moment or is an antiferromagnet in 158 of 184, missed measured ordered moments by 0.3 μB on average, and gave an order to 10 of 11 that really have none. Its competing phases and elements may have used any of our builds. Put on one zero, their energies agreed within 0.13 meV per atom in nine of ten, but about one magnetic run in fifty ended in another state."}, "notes": ["The moments are spins alone, and a site's is that within a sphere whose radius is about 0.4 of its atom's shortest bond.", "A label such as O1 counts that element's sites, in the structure's order.", "The values with spin–orbit coupling rest on a further run, with no atom moved and the spins started along c. All the others leave it out.", "In our tests on oxides of divalent Mn or Ni, the gap in r²SCAN with a U was mostly too narrow, by up to 1.8 eV."], "caution": "Some of these results are doubtful; see the notes after them.", "structure": {"cell": {"a": 5.352, "b": 9.669, "c": 3.121}, "sites": [["Mn", "4g", 0.0553, 0.3209, 0], ["Sn", "2b", 0, 0, 0.5], ["O", "4g", 0.2452, 0.0431, 0], ["O", "4h", 0.1485, 0.8039, 0.5]], "relaxed_in": "r²SCAN+U (U = 1.7 eV on Mn)", "starting_structure": "a calculated one from the Alexandria database"}, "values": {"magnetic_order": "antiferromagnetic", "kind_of_order_is_decided_in_this_method": true, "net_moment_μB_per_formula_unit": 0.0, "site_moments_μB": {"Mn": [4.19, -4.19], "O1": [0.04, -0.04]}, "with_spin_orbit": {"sizes_of_spin_moments_μB": {"Mn": 4.19}}, "without_it_on_the_same_k_points": {"sizes_of_spin_moments_μB": {"Mn": 4.19}}, "list_of_orders": [{"order": "the ground state's order (spins opposed in all of the Mn–Mn pairs at 3.02 Å, all at 3.13 Å, none at 3.49 Å and none at 4.35 Å)", "energy_meV_per_magnetic_atom": -47}, {"order": "spins opposed in half of the Mn–Mn pairs at 3.02 Å, all at 3.13 Å, none at 3.49 Å and half at 4.35 Å", "energy_meV_per_magnetic_atom": -46}, {"order": "spins opposed in none of the Mn–Mn pairs at 3.02 Å, all at 3.13 Å, all at 3.49 Å and all at 4.35 Å", "energy_meV_per_magnetic_atom": -45}, {"order": "spins opposed in none of the Mn–Mn pairs at 3.02 Å, all at 3.13 Å, none at 3.49 Å and all at 4.35 Å", "energy_meV_per_magnetic_atom": -45}, {"order": "parallel spins", "energy_meV_per_magnetic_atom": 0}]}, "measured": ["Measured on Mn2SnO4 (spinel, Fd-3m): saturation moment per atom 0.05 μB.", "Measured on Mn2SnO4 (spinel, Fd-3m): saturation moment per atom 0.05 μB (0 K).", "Measured on Mn2SnO4 (inverse spinel, Fd-3m): saturation moment per atom 0.0529 μB (low temperature, canted spins)."], "ground_state": {"method": "r²SCAN+U", "program": "dft", "energy_above_hull_meV_per_atom": 8}, "notes_on_the_results": {"notes": ["By their coarse meshes of k-points, the list's energies can be several meV off.", "The crystal lies 8 meV per atom above another structure of this formula, one from the Materials Project in space group Imma.", "Spins are opposed in all of the Mn–Mn pairs at 3.01 Å and in all at 3.12 Å. The pairs that O bridges at over 140° are Mn–O–Mn at 4.33 Å (150°), all parallel.", "This is the lowest state found from 13 collinear starts. The list's distances and energies, per Mn, are from rougher runs with fewer k-points, on the structure relaxed from parallel spins. With the two compared states relaxed and with the full k-points, this state lies 48 meV per Mn below parallel spins. In rougher runs, whose k-points may differ, another magnetic order lies only 1.7 meV per Mn above the one that is given, and has a gap in r²SCAN+U that is about 0.8 eV wider. The list leaves out further states, from −44 up."]}}